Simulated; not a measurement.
{"formula": "Mg6PdPt2", "space_group": "P-3m1", "property": "optical response and colour of a metal", "method": {"name": "r²SCAN", "program": "dft", "known_error": "In our tests on 21 metals, its reflectance near 633 nm missed the measured one by 4 percentage points in the median, but by 19 to 28 in copper, TiN and AuAl₂, and in an earlier test by 38 in VN."}, "notes": ["The spectrum is that of independent particles, without local fields or spin–orbit coupling. The free electrons' damping isn't calculated, but taken as 0.1 eV. The transitions between bands are smeared by 0.1 eV, and their lifetimes, which would smooth peaks and dips, are left out.", "A reflectance is a flat surface's at normal incidence, and the colour is that of its mirror reflection in daylight. They and ε are means over polarisations. The film is free-standing and has that mean ε, and the sunlight is AM1.5G. The sphere is far smaller than the wavelength, and a value for a range is a mean over photon energy.", "The lowest plasmon is taken as the first energy at which ε₁ rises through zero with an ε₂ under 2, or under 5 if that zero is sharp. The strongest peak of energy loss can lie far higher. Over 8 eV ε₁ often grazes zero, so the plasmon can be many eV wide, and another zero could have counted. Its energy hasn't been tested against measurement."], "values": {"unscreened_plasma_energy_of_free_electrons_eV": 6.23, "least_unscreened_plasma_energy_over_polarisations_eV": 5.79, "polarisation_of_plasmon_and_onset": "across c", "lowest_plasmon_eV": 13.12, "interband_onset_eV": null, "reflectance_percent": {"450 nm": 58, "550 nm": 56, "633 nm": 65, "650 nm": 68}, "permittivity_at_633_nm": {"ε1": -8.3, "ε2": 8.8}, "interband_ε2": {"0.5 eV": 77, "0.75 eV": 49, "1 eV": 26, "1.25 eV": 14, "1.5 eV": 11, "2 eV": 8.6, "3 eV": 8.0, "5 eV": 4.3}, "plasmonic_quality_−ε1/ε2_at_633_nm": 0.94, "colour_CIELAB": {"L*": 81, "a*": 5, "b*": 0, "C*": 5}, "sunlight_absorbed_by_an_opaque_piece_percent": 27, "daylight_through_a_10_nm_film_percent": 37, "width_of_hyperbolic_range_eV": 0.0, "absorption_of_a_small_sphere_in_water_um2_per_um3": {"400 to 700 nm": 25, "700 to 1350 nm": 3.3}, "mean_interband_ε2_from_800_to_2500_nm": 31}, "structure": {"cell": {"a": 4.574, "c": 8.51}, "sites": [["Mg", "2c", 0, 0, 0.2996], ["Mg", "2d", "1/3", "2/3", 0.0886], ["Mg", "2d", "1/3", "2/3", 0.4344], ["Pd", "1a", 0, 0, 0], ["Pt", "2d", "1/3", "2/3", 0.7536]], "relaxed_in": "r²SCAN", "starting_structure": "a calculated one from the Alexandria database"}, "ground_state": {"method": "r²SCAN", "program": "dft", "energy_above_hull_meV_per_atom": 59, "magnetic_order": "none"}, "notes_on_the_results": {"notes": ["The free electrons' plasma energy is 6.23 eV (6.4 across c and 5.8 along c). The plasmon is given for light polarised across c, where the crystal conducts best. With the transitions between bands, the lowest plasmon lies at 13.12 eV, where that polarisation's ε₁ rises through zero and ε₂, with the free electrons' part, is 0.98.", "Up to 8 eV, the mean ε₂ of the transitions between bands has a local peak of 11 at 2.5 eV. For light polarised across c, the ε₂ of the transitions between bands is already over 1 at 0.3 eV, the lowest energy that is looked at, so no onset is given. A clear window, in which it stays under 1 just above the plasmon, is looked for only where the plasmon lies under 5 eV.", "At 633 nm, depending on the polarisation, it reflects 67% across c and 62% along c, a contrast of 5 points.", "The absorption of a small sphere of it in water has no strong, clear peak between 0.5 and 5 eV, but rises to 117 μm² per μm³ by 5 eV. The sphere's plasmon needs ε₁ near −3.5 and a small ε₂."]}, "run_times": {"this_property": ["r²SCAN single point with independent-particle optics (9 atoms, 450 k-points, 121 bands, k·p interpolation between the k-points): 1.8 min on 4 vCPUs (Intel Xeon)."]}}